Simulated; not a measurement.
{"formula": "Zr3AuZn2", "space_group": "P4/mmm", "property": "Mössbauer parameters", "of": {"nucleus": "197Au"}, "method": {"name": "r²SCAN", "program": "dft", "known_error": "Those of linear gold(I) were 11 to 38% too small, and those of square-planar gold(III) up to 1.9 mm/s off, most of all where the measured one is near zero."}, "notes": ["Spin–orbit coupling is left out, which can move the gradients at and beside Au. In our tests it moved some heavy elements' by next to nothing, and Bi's in Bi₂Se₃ by over half.", "The line was fitted to shifts from −1.47 to +2.45 mm/s, so one outside that range may be further off."], "values": {"sites": {"Au": {"isomer_shift_mm_per_s": null, "quadrupole_splitting_mm_per_s": -1.72, "Vzz_1e21_V_per_m2": -16.2, "asymmetry": 0, "Vzz_axis": "along c"}}}, "structure": {"cell": {"a": 3.323, "c": 10.256}, "sites": [["Zr", "1a", 0, 0, 0], ["Zr", "2g", 0, 0, 0.3245], ["Au", "1d", 0.5, 0.5, 0.5], ["Zn", "2h", 0.5, 0.5, 0.1615]], "relaxed_in": "r²SCAN", "starting_structure": "a calculated one from the Alexandria database"}, "ground_state": {"method": "r²SCAN", "program": "dft", "energy_above_hull_meV_per_atom": 48, "magnetic_order": "none"}, "notes_on_the_results": {"notes": ["The parameters are for atoms at rest. Velocities are for the γ ray of 77.3 keV. The splitting has the sign of eQVzz, for the ground level's tabulated quadrupole moment Q of +547 mb (Stone, IAEA, INDC(NDS)-0833, 2021).", "At Au the isomer shift comes out as +5.32 mm/s.", "By Löwdin's projections in the DFT code, Au's d orbitals hold 9.56 electrons, and dxy + dx²−y² − (dxz + dyz)/2 − dz² is −0.01, with z along the axis of Vzz. These counts move charge from anions to cations, so they compare only between sites with like neighbours, and to about 0.03 electron. A positive imbalance makes Vzz more positive, but uneven p orbitals, which aren't counted, often outweigh it.", "The isomer shift is against a source in Pt, from the density at the nucleus by a straight line that is fitted to the measured shifts of 12 sites. It misses those by nearly a fifth of their range, so the shift isn't given as a value."]}, "run_times": {"this_property": ["r²SCAN single point with electric field gradients (6 atoms, 3,528 k-points): 38 s on 4 vCPUs (Intel Xeon).", "r²SCAN single point with electric field gradients on a coarser k-mesh as a check (6 atoms, 1,568 k-points): 33 s on 4 vCPUs (Intel Xeon).", "r²SCAN single point (6 atoms, 768 k-points): 14 s on 4 vCPUs (AMD EPYC).", "Together these used 5.7 vCPU-minutes."]}}